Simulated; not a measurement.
{"formula": "UNi5", "space_group": "F-43m", "property": "optical response and colour of a metal", "method": {"name": "r²SCAN", "program": "dft", "known_error": "In our tests on 21 metals, its reflectance near 633 nm missed the measured one by 4 percentage points in the median, but by 19 to 28 in copper, TiN and AuAl₂, and in an earlier test by 38 in VN."}, "notes": ["The spectrum is that of independent particles, without local fields or spin–orbit coupling. The free electrons' damping isn't calculated, but taken as 0.1 eV. The transitions between bands are smeared by 0.1 eV, and their lifetimes, which would smooth peaks and dips, are left out.", "A reflectance is a flat surface's at normal incidence, and the colour is that of its mirror reflection in daylight. They and ε are means over polarisations. The film is free-standing and has that mean ε, and the sunlight is AM1.5G. The sphere is far smaller than the wavelength, and a value for a range is a mean over photon energy.", "These are the figures of the magnetic order that is given, and can change much with that order. The plasma energy and colour can be far off if the moments are false. Correlation, which makes the electrons of a narrow f band heavier, is left out, so the real plasma energies are probably lower. r²SCAN misplaces the f levels of uranium, so the transitions from or to them are unreliable.", "The lowest plasmon is taken as the first energy at which ε₁ rises through zero with an ε₂ under 2, or under 5 if that zero is sharp. The strongest peak of energy loss can lie far higher. Over 8 eV ε₁ often grazes zero, so the plasmon can be many eV wide, and another zero could have counted. Its energy hasn't been tested against measurement.", "The remaining notes are on the crystal's structure and ground state.", "A real form can lie above another if it is made at high pressure or temperature. DFT can also misrank two forms, as r²SCAN puts rutile above anatase, and hcp Co above bcc.", "A partly filled 5f shell has several states in r²SCAN, and a calculation can end in one that is up to 0.1 eV per atom above the lowest, with another gap and another ranking of the magnetic orders. In our tests, r²SCAN's volumes for metals with moments on uranium ran from 4% too small to 7% too large.", "DFT can miss strong correlation in the 5f bands of uranium, so the real states at the Fermi level may be quite different.", "r²SCAN can give a metal moments that are too large, or that the real one lacks, and can choose the wrong order."], "caution": "The crystal's structure or ground state is in some doubt; see the notes after the results.", "values": {"unscreened_plasma_energy_of_free_electrons_eV": 1.84, "lowest_plasmon_eV": 11.31, "interband_onset_eV": null, "reflectance_percent": {"450 nm": 58, "550 nm": 63, "633 nm": 61, "650 nm": 60}, "permittivity_at_633_nm": {"ε1": 0.05, "ε2": 32}, "interband_ε2": {"0.5 eV": 92, "0.75 eV": 100, "1 eV": 60, "1.25 eV": 50, "1.5 eV": 42, "2 eV": 33, "3 eV": 17, "5 eV": 9.6}, "colour_CIELAB": {"L*": 83, "a*": -1, "b*": 4, "C*": 4}, "sunlight_absorbed_by_an_opaque_piece_percent": 36, "daylight_through_a_10_nm_film_percent": 15, "absorption_of_a_small_sphere_in_water_um2_per_um3": {"400 to 700 nm": 12, "700 to 1350 nm": 3.2}, "mean_interband_ε2_from_800_to_2500_nm": 68}, "structure": {"cell": {"a": 6.705}, "sites": [["U", "4a", 0, 0, 0], ["Ni", "4c", 0.25, 0.25, 0.25], ["Ni", "16e", 0.6241, 0.6241, 0.6241]], "relaxed_in": "r²SCAN", "starting_structure": "a calculated one from the Materials Project"}, "ground_state": {"method": "r²SCAN", "program": "dft", "energy_above_hull_meV_per_atom": 6, "magnetic_order": "ferrimagnetic"}, "notes_on_the_results": {"notes": ["The mean ε₁ first rises through zero at 0.12 eV, but with an ε₂ of 157 that is too damped to count as a plasmon. The lowest zero that is sharp, or has little loss, is the plasmon at 11.31 eV.", "Up to 8 eV, the mean ε₂ of the transitions between bands has a local peak of 102 at 0.6 eV. It is already over 1 at 0.3 eV, the lowest energy that is looked at, so no onset is given. A clear window, in which it stays under 1 just above the plasmon, is looked for only where the plasmon lies under 5 eV.", "The absorption of a small sphere of it in water has no strong, clear peak between 0.5 and 5 eV, but rises to 56 μm² per μm³ by 5 eV. The sphere's plasmon needs ε₁ near −3.5 and a small ε₂.", "The remaining notes are on the crystal's structure and ground state.", "The crystal lies 6 meV per atom above another structure of this formula, one built by analogy with a form of NpNi₅, in space group P6/mmm.", "The ground state's moments on uranium are the spins alone, without the orbital moments that spin–orbit coupling brings. The real moments on uranium, and their order, may be quite different, and in many such metals they vanish.", "Spin–orbit coupling takes the ground state's largest spin moment from 0.75 to 0.46 μB."]}, "run_times": {"this_property": ["r²SCAN single point with independent-particle optics (6 atoms, 11×11×11 k-mesh, 62 empty bands, spin-polarised): 9.6 min on 4 vCPUs (AMD EPYC)."]}}